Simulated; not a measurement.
{"formula": "ZnIn2Te3Se", "space_group": "P1", "property": "dielectric response", "method": {"name": "r²SCAN perturbation theory for the field, and r²SCAN+rVV10 finite displacements for the vibrations, at 0 K", "program": "dft", "known_error": "In our tests against measurements, in r²SCAN, electronic permittivities of main-group and closed-shell compounds were typically 4% too high (65 crystals), and static ones under 20 were 4% off (85, mostly measured at room temperature)."}, "notes": ["In our tests on crystals that have gaps under 1.5 eV and no Pb or Bi, the electronic permittivity was up to 40% off.", "The indices and the reflectance, at normal incidence, hold well below the gap and above the vibrations, and the polarisability is by Clausius and Mossotti's relation. A single permittivity is a mean over directions, and the single index and the reflectance follow from the mean electronic permittivity. The principal indices are listed lowest first, and the birefringence is their spread.", "Tensors have x along a and y in the plane of a and b, and a Born tensor is that of the atom at its site's listed position, with a row for each direction of the field. An element's sites are numbered in the structure's order.", "The listed frequencies are harmonic, at Γ and transverse, with each degenerate set given once. Stability away from Γ wasn't calculated.", "The static permittivity is for a cell that keeps its shape, so it leaves out any part from a piezoelectric strain.", "The values leave out spin–orbit coupling.", "The remaining notes are on the crystal's structure and ground state.", "The gap in r²SCAN+rVV10 is typically 20 to 30% too narrow, by our tests.", "With spin–orbit coupling a gap in r²SCAN+rVV10 is usually too narrow, so it needn't be nearer the real one than the gap without."], "caution": "Some of these results are doubtful; see the notes after them.", "values": {"static_permittivity": 11.4, "electronic_permittivity": 8.35, "ionic_permittivity": 3.1, "refractive_index": 2.89, "principal_refractive_indices": [2.817, 2.916, 2.935], "birefringence": 0.118, "reflectance_below_the_gap": 0.236, "electronic_polarisability_Å3_per_formula_unit": 37.7, "static_permittivity_tensor": [[11.2, -0.2, 0.1], [-0.2, 11.4, 0.1], [0.1, 0.1, 11.8]], "electronic_permittivity_tensor": [[8.37, -0.21, 0.18], [-0.21, 8.41, 0.22], [0.18, 0.22, 8.27]], "born_charges_e": [{"site": "Zn", "mean": 2.09, "tensor": [[2.17, -0.44, 0.05], [0.41, 2.11, 0], [-0.05, 0.05, 1.98]]}, {"site": "In1", "mean": 2.77, "tensor": [[2.58, -0.24, 0], [0.19, 2.6, 0.01], [0.01, -0.02, 3.13]]}, {"site": "In2", "mean": 2.77, "tensor": [[2.77, 0.62, 0.02], [-0.59, 2.88, 0.02], [0.03, -0.07, 2.66]]}, {"site": "Te1", "mean": -1.77, "tensor": [[-1.85, -0.46, -0.51], [-0.46, -1.67, 0.61], [-0.34, 0.38, -1.79]]}, {"site": "Te2", "mean": -1.75, "tensor": [[-1.64, 0.48, 0.33], [0.48, -1.86, 0.26], [0.45, 0.38, -1.76]]}, {"site": "Te3", "mean": -1.81, "tensor": [[-1.86, -0.43, 0.54], [-0.48, -1.72, -0.39], [0.27, -0.24, -1.86]]}, {"site": "Se", "mean": -2.29, "tensor": [[-2.17, 0.46, -0.43], [0.46, -2.35, -0.51], [-0.37, -0.48, -2.35]]}], "infrared_active_frequencies_cm-1": [54, 55, 64, 69, 73, 85, 109, 137, 145, 160, 161, 165, 168, 170, 175, 188, 194, 197], "permittivity_that_each_adds": [0.04, 0.06, 0.06, 0.03, 0.03, 0.33, 0.01, 0.04, 0.0, 0.38, 0.36, 0.23, 0.49, 0.18, 0.12, 0.1, 0.37, 0.26], "other_optical_frequencies_cm-1": [], "highest_polar_longitudinal_frequency_cm-1": 213}, "structure": {"cell": {"a": 6.047, "b": 6.06, "c": 7.409, "alpha": 65.96, "beta": 65.98, "gamma": 89.43}, "sites": [["Zn", "1a", 0, 0, 0], ["In", "1a", 0.2355, 0.7572, 0.4841], ["In", "1a", 0.4818, 0.5195, 0.9975], ["Te", "1a", 0.393, 0.3567, 0.7263], ["Te", "1a", 0.6425, 0.1416, 0.2621], ["Te", "1a", 0.8585, 0.9348, 0.7283], ["Se", "1a", 0.0877, 0.6283, 0.247]], "relaxed_in": "r²SCAN+rVV10", "starting_structure": "a calculated one from the Open Quantum Materials Database"}, "ground_state": {"method": "r²SCAN+rVV10", "program": "dft", "energy_above_hull_meV_per_atom": 9, "magnetic_order": "none"}, "notes_on_the_results": {"notes": ["The least direct gap is only 1.27 eV in r²SCAN+rVV10, whose gaps are usually too narrow, so the electronic permittivity and the figures that grow with it may be too large. In our tests r²SCAN's ε∞ was 7% above measurement in GaAs, but 29% in Cu₂O, whose band edge has d states.", "Of the 3.10 that the ions add to the mean permittivity, 0.49 comes from the vibration at 168 cm⁻¹ (kinetic energy 38% Te, 32% Zn and 25% In), 0.38 from that at 160 cm⁻¹ (54% Te and 43% In) and 0.37 from that at 194 cm⁻¹ (61% Se and 34% In). The lowest vibration that adds 0.1 or more is at 85 cm⁻¹ (45% Te, 40% In and 14% Se), and adds 0.33. The polar vibrations' mean frequency, weighted by what each adds and taken over inverse squares, is 130 cm⁻¹. That leaves out those under 55 cm⁻¹, which together add only 0.04.", "The lowest optical vibration's kinetic energy is 47% Te and 36% In, and the highest one's 49% Se and 35% Zn."]}, "run_times": {"this_property": ["r²SCAN+rVV10 finite-difference Γ-point phonons with their ground state (7 atoms, 120 k-points): 3.6 min on 16 vCPUs (Intel Xeon).", "r²SCAN DFPT permittivity and Born charges with their ground state (7 atoms, 120 k-points, 448-point k-mesh for the density and further k-points of its own for the field's response): 2.9 min on 16 vCPUs (AMD EPYC).", "Together these used 1.7 vCPU-hours."]}}